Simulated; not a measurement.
{"formula": "Zr2ON2", "space_group": "C2/m", "property": "band gap", "method": {"name": "HSE06, without phonons or spin–orbit coupling, but for the values that name the coupling", "program": "dft", "known_error": "In our tests on 150 semiconductors to which it gave 1 to 4 eV, HSE06 missed the measured gap by 0.3 eV on average, and was up to about 1 eV too narrow in ionic ones."}, "notes": ["HSE06's band edges were sought on its k-mesh, at points where the ground state's bands lie at or near their edges, and where its own levels pointed to a narrower gap. So a place that symmetry doesn't fix is usually taken from those bands, and is only rough.", "Coordinates of k are in the reciprocal axes of the conventional cell."], "values": {"band_gap_eV": 2.81, "gap_type": "indirect", "valence_top_at": "near k = (0.24, 0.19, 0.09)", "conduction_bottom_at": "near k = (1, 0.22, 0)", "least_direct_gap_eV": 3.04, "least_direct_gap_at": "near k = (0.8, 0.21, 0)", "band_gap_with_spin_orbit_eV": 2.81}, "structure": {"cell": {"a": 10.667, "b": 4.249, "c": 6.914, "beta": 116.29}, "sites": [["Zr", "4i", 0.0205, 0, 0.2814], ["Zr", "4i", 0.326, 0, 0.9058], ["O", "4i", 0.1367, 0, 0.6178], ["N", "4i", 0.1586, 0, 0.0424], ["N", "4i", 0.4686, 0, 0.7741]], "relaxed_in": "r²SCAN", "starting_structure": "a calculated one from the Alexandria database"}, "ground_state": {"method": "r²SCAN", "program": "dft", "energy_above_hull_meV_per_atom": 89, "band_gap_eV": 2.11, "magnetic_order": "none"}, "notes_on_the_results": {"notes": ["Spin–orbit coupling doesn't change the gap in r²SCAN on this structure, and so is taken not to change HSE06's.", "The remaining notes are on the crystal's structure and ground state.", "The crystal lies 89 meV per atom above another structure of this formula, one from the Materials Project in space group P1."]}, "run_times": {"this_property": ["HSE06 single point with band energies (10 atoms, 72 k-points, bands at 4 k-points): 14 s on 16 vCPUs (Intel Xeon).", "r²SCAN+SOC single point with band energies (10 atoms, 72 k-points, with a search for the band edges over many further k-points): 10 s on 16 vCPUs (Intel Xeon).", "Together these used 6.4 vCPU-minutes.", "Of these, the runs added for a study of the band edges with spin–orbit coupling (methods run: r²SCAN+SOC) used 2.7 vCPU-minutes.", "A calculation may also rest on runs that weren't added for it."]}}